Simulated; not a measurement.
{"property": "XPS core-level shifts at a defect", "host": "hafnon, HfSiO₄", "formula": "HfSiO4", "space_group": "I4_1/amd", "defect": "Ti on a site of Hf next to a vacancy of Hf", "symbol": "Ti_Hf–v_Hf(0)", "charge": 0, "series": ["Core-level shifts of Ti in hafnon, HfSiO₄", "Core-level shifts of the host's atoms around a guest on a site of Hf next to a vacancy of Hf in hafnon, HfSiO₄"], "method": "Every value is calculated by DFT, and not measured, in the plane-wave PAW program VASP 6.6.1. The cell has 180 sites, on a lattice from r²SCAN in our DFT code, with one mean-value k-point, a cutoff of 410 eV and the PAW files Hf_sv_GW, O, Si_GW and Ti_sv. The start is the lowest state of this charge in an earlier search of many sites, shapes and spins, in r²SCAN and HSE06. Its relaxation is in the meta-GGA r²SCAN, as a closed shell. That state's bonds, charges and core levels are used to choose at most three atoms, within 5.5 Å of the defect. On that structure, r²SCAN, the screened hybrid HSE06 and the GGA PBEsol give each one's binding energy as the difference of two total energies (ΔSCF), without and with a whole core hole. Its electron leaves the cell, the valence electrons relax, and the atoms and the other core electrons are held. The hole has no spin, and there is no spin–orbit coupling. Such an energy holds a constant of the PAW file, so only its shift is given, from a reference in the same supercell. Our own code aligns each cell with the perfect one by its far atoms' core levels, and takes out the potential of a charged defect's images, as Kumagai and Oba's point charges (Phys. Rev. B 89, 195205) in the crystal's calculated static permittivity. Bader charges are from critic2, with the smooth valence density summed in the whole density's basins, so they can differ from all-electron ones. The warm-ups start from neutral atoms' density, which in a charged cell draws a harmless warning from VASP's mixer (BRMIX).", "definitions": "A positive shift is to a higher binding energy. It's that between two peaks of one sample, with one Fermi level, in the limit of few defects. A defect that moves the Fermi level also moves all the peaks together, which isn't counted. A charged defect's own potential is counted, with no screening by free carriers or by a nearby defect of the other sign. The initial-state part is from the Kohn–Sham core level in the ground state, and the screening part is the rest, which is negative where the electrons screen the hole better than at the reference. The final state is the one that an SCF with a closed shell reached, and there are no satellites, widths or intensities. Few atoms lie beside a dilute defect, so a shift doesn't show that its peak could be seen. A small v is a vacancy.", "lab_check": "This method missed its lab check, whose mark was a mean miss of 25%. On 36 shifts of a host's atom with one or two known bonds changed, r²SCAN's mean miss was 0.63 eV, or 56% of the measured shifts' mean size (59% in HSE06 and 52% in PBEsol). Of the 34 that were measured at 0.3 eV or more, it gave 33 the right sign and 1 almost no shift, but it gave the smaller shift of Si–H in silicon the wrong sign. All are lines of O, C, Si, Ge or As, so no metal's line was checked, and none was measured at a lone defect in a bulk crystal. They are of the same bond at a surface, at an interface or in a film, where its strain, screening and charge differ. Our shift was too large in 13 of the 14 where our defect was charged (mostly O–H), and too small in 15 of the 22 where it was neutral. On 6 shifts between two forms of a guest, mostly in heavily doped or implanted samples, r²SCAN's mean miss was 2.55 eV (89%), with every sign right. Most of that miss is from two shifts in SiO₂ between forms of opposite charge, which it made about 2.5 times too large.", "known_error": "In our tests in r²SCAN, a cell about twice as large moved 35 shifts at 16 charged defects by a mean 0.02 eV (1.5% of their mean size) and at most 0.08, and 12 shifts at 6 neutral ones by a mean 0.04 eV (6%) and at most 0.15, at a deep defect in silicon. A cutoff of 600 eV with harder PAW files for the light elements moved 20 shifts by a mean 0.01 eV (0.7%). Like atoms' core levels in the perfect cells differ by up to 0.04 eV, and mostly by under 0.01, so a shift of under 0.1 eV means little. Searching 61 defects again, with three times the random moves, found a lower state at 7 of their 183 stable charges (4%).", "notes": ["In our tests on a few gas molecules, this PAW file for Hf, with its frozen core, made Hf 4f shifts from the HfO₂ molecule's line about 0.3 eV (19%) larger than all-electron ΔSCF's in PySCF."], "lines": [{"line": "Ti 2p", "atom": "Ti1", "which": "the defect's own Ti", "neighbours_in_r²SCAN": "7 O at 1.84 to 2.18 Å", "Bader_charge_in_r²SCAN_e": 2.38, "against": "the line of Ti_Hf(0) in the same crystal", "shift_eV": {"r²SCAN": -0.28, "HSE06": -0.31, "PBEsol": -0.26}, "agreement_between_methods": "The three methods agree on the sign. They span 0.05 eV, or 18% of their mean size.", "parts_in_r²SCAN_eV": {"initial_state": -0.54, "screening": 0.26}, "alignment_and_images_included_in_r²SCAN_eV": -0.18, "reference_sites_in_r²SCAN": [{"neighbours": "8 O at 2.04 to 2.23 Å", "Bader_charge_e": 2.4}]}, {"line": "O 1s", "atom": "O3", "which": "the O whose bonds the defect changes most, or one of several such, which is on or near a site of its own, 1.9 Å from the nearest part of the defect", "neighbours_in_r²SCAN": "1 O at 1.49 Å and 1 Si at 1.70 Å", "Bader_charge_in_r²SCAN_e": -0.77, "against": "the line of O in the perfect crystal", "note": "With the hole the lowest empty level lies only 0.06 eV in r²SCAN and 0.10 eV in PBEsol above the highest filled one, at this k-point. So some charge may have fallen towards that hole, or another final state may lie close by, and this shift is less sure.", "shift_eV": {"r²SCAN": 1.77, "HSE06": 2.02, "PBEsol": 1.61}, "agreement_between_methods": "The three methods agree on the sign. They span 0.41 eV, or 23% of their mean size.", "parts_in_r²SCAN_eV": {"initial_state": 1.94, "screening": -0.17}, "alignment_and_images_included_in_r²SCAN_eV": -0.21, "reference_sites_in_r²SCAN": [{"neighbours": "1 Si at 1.62 Å and 2 Hf at 2.12 to 2.26 Å", "Bader_charge_e": -1.48}]}, {"line": "Hf 4f", "atom": "Hf18", "which": "the Hf whose bonds the defect changes most, or one of several such, which is on or near a site of its own, 3.7 Å from the nearest part of the defect", "neighbours_in_r²SCAN": "7 O at 1.96 to 2.23 Å", "Bader_charge_in_r²SCAN_e": 2.72, "against": "the line of Hf in the perfect crystal", "shift_eV": {"r²SCAN": -0.28, "HSE06": -0.29, "PBEsol": -0.26}, "agreement_between_methods": "The three methods agree on the sign. They span 0.03 eV, or 11% of their mean size.", "parts_in_r²SCAN_eV": {"initial_state": -0.35, "screening": 0.07}, "alignment_and_images_included_in_r²SCAN_eV": -0.21, "reference_sites_in_r²SCAN": [{"neighbours": "8 O at 2.12 to 2.26 Å", "Bader_charge_e": 2.74}]}], "structure_in_r²SCAN": {"shape": "One Ti lies on an 8-fold site of Hf, with 7 O at 1.84 to 2.18 Å. An 8-fold site of Hf is empty, 3.76 Å from the Ti. Of the host's other atoms, these have drawn together: O–O from 2.83 to 1.49 Å and O–O from 2.83 to 1.49 Å.", "largest_force_eV_per_Å": 0.02, "triplet_above_the_closed_shell_at_this_structure_and_k_point_eV": 3.26, "nearest_and_most_shifted_atoms": {"columns": "atom, x, y and z (Å from the defect's middle), Bader charge (e), and initial-state shift (eV; Hf 4f, O 1s, Si 2p and Ti 2p) from its own site in the perfect crystal, or for one of the defect's own atoms from its reference", "rows": ["Ti1 -0.007 -1.689 0.823 +2.38 -0.54", "O2 -0.005 0.118 1.189 -1.34 +0.00", "O3 -0.404 0.163 -1.800 -0.77 +1.94", "O4 1.594 2.024 0.126 -0.79 +2.06", "O5 0.002 -3.669 1.065 -1.44 +0.33", "O6 -0.011 -2.373 -1.132 -1.46 +0.33", "O7 -2.020 -1.602 0.307 -1.44 +0.01", "O8 2.004 -1.581 0.301 -1.45 +0.00", "O9 -1.207 -1.751 2.611 -1.45 +0.04", "O10 1.222 -1.733 2.619 -1.45 +0.03", "O11 0.605 2.653 1.048 -0.84 +2.50", "O12 -0.024 3.859 -1.160 -1.43 -1.30", "O13 -2.172 1.727 -0.467 -1.43 -1.30", "O14 -1.066 1.103 -2.745 -0.85 +2.46", "O15 1.433 1.751 -2.885 -1.45 -0.72", "Si16 0.004 -1.672 3.684 +3.19 -0.06", "Si17 -3.301 1.690 0.652 +3.18 -0.53", "Hf18 3.345 1.705 -2.434 +2.72 -0.35"]}, "references": {"Ti_Hf(0)": "One Ti lies on an 8-fold site of Hf, with 8 O at 2.04 to 2.23 Å."}, "primitive_cell_Å": ["3.2906 3.2906 2.9854", "-3.2906 -3.2906 2.9854", "3.2906 -3.2906 -2.9854"], "supercell_matrix": [[3, 1, 1], [-1, 0, 2], [-2, -3, -2]], "nearest_image_Å": 13.7}, "run_times": ["r²SCAN relaxation in VASP, with core levels and a triplet's single point, 2 runs (179 to 180 atoms): 1,825 to 2,926 s each on 16 vCPUs (AMD EPYC, Intel Xeon).", "r²SCAN relaxation of the perfect cell in VASP, with core levels (180 atoms): 632 s on 16 vCPUs (AMD EPYC).", "r²SCAN single point in VASP, and its Bader charges in critic2, 3 runs (179 to 180 atoms): 389 to 485 s each on 16 vCPUs (AMD EPYC, Intel Xeon).", "r²SCAN single points without a core hole and with each, in VASP, from a semilocal warm-up, 4 runs (179 to 180 atoms): 908 to 3,163 s each on 16 vCPUs (AMD EPYC).", "HSE06 single point without a core hole, in VASP, from a semilocal warm-up, 3 runs (179 to 180 atoms): 2,450 to 2,858 s each on 16 vCPUs (AMD EPYC, Intel Xeon).", "HSE06 single point with a core hole, in VASP, from a semilocal warm-up, 6 runs (179 to 180 atoms): 2,060 to 16,563 s each on 16 vCPUs (AMD EPYC, Intel Xeon).", "PBEsol single points without a core hole and with each, in VASP, from a semilocal warm-up, 4 runs (179 to 180 atoms): 298 to 1,832 s each on 16 vCPUs (AMD EPYC).", "PBEsol single point without a core hole, in VASP, from a semilocal warm-up (180 atoms): 259 s on 16 vCPUs (AMD EPYC)."]}